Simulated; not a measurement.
{"formula": "AgHg2GaTe4", "space_group": "I-42m", "property": "relaxed structure and formation energy", "method": {"name": "r²SCAN+rVV10", "program": "dft", "known_error": "On compounds with a large volume per atom in our tests, it missed measured formation enthalpies by 0.06 eV per atom and volumes by 1.7% on average. Its competing phases and elements may have used any of our builds. Put on one zero, their energies agreed within 0.13 meV per atom in nine of ten, but about one magnetic run in fifty ended in another state."}, "notes": ["A learned potential took the relaxation's first steps, and DFT finished it. No distortion of lower symmetry was looked for, except any that an order of spins or orbitals brings, so the crystal may be unstable against one.", "The hull is built from a list of measured and predicted phases of these elements, in the same method. Most of those were relaxed by a learned potential and then loosely by DFT, which in a few left the potential's cell as it was.", "In our tests the cohesive energies of 22 transition metals missed by 0.4 eV per atom on average, and a compound carries its elements' errors in proportion.", "Our list of phases has no other structure of this formula, so none was compared.", "r²SCAN+rVV10 puts Cu's and Ag's filled d levels too high, so such a compound's gap is typically 0.6 to 1.1 eV too narrow, and can close.", "With spin–orbit coupling a gap in r²SCAN+rVV10 is usually too narrow, so it needn't be nearer the real one than the gap without."], "caution": "Some of these results are doubtful; see the notes after them.", "values": {"formation_energy_eV_per_atom": -0.229, "energy_above_hull_meV_per_atom": 3, "cohesive_energy_eV_per_atom": 2.44, "band_gap_eV": 0.17, "gap_is_direct": true, "least_direct_gap_eV": 0.17, "density_g_per_cm3": 6.98, "volume_Å3_per_atom": 32.38, "magnetic_order": "none", "formation_energy_with_spin_orbit_eV_per_atom": -0.234, "band_gap_with_spin_orbit_eV": 0.0, "states_at_fermi_level_with_spin_orbit_per_eV_per_atom": 0.008, "dimensions_of_bonding": 3, "is_polar": false, "nearest_neighbours_Å": {"Ga–Te": 2.63, "Ag–Te": 2.78, "Hg–Te": 2.82}, "neighbours": {"Ag": "4 Te at 2.78 Å [AgTe₄ tetrahedron, angles 106 to 116°]", "Hg": "4 Te at 2.82 Å [HgTe₄ tetrahedron]", "Ga": "4 Te at 2.63 Å [GaTe₄ tetrahedron]", "Te": "1 Ga at 2.63 Å, 1 Ag at 2.78 Å and 2 Hg at 2.82 Å"}, "lowest_mixture_of_other_formulas": [{"formula": "HgTe", "space_group": "F-43m", "share_of_atoms": 0.5, "formation_energy_eV_per_atom": -0.161, "structure_is_from": "the Materials Project"}, {"formula": "AgGaTe2", "space_group": "I-42d", "share_of_atoms": 0.5, "formation_energy_eV_per_atom": -0.301, "structure_is_from": "the Materials Project"}], "energy_above_that_mixture_meV_per_atom": 3}, "structure": {"cell": {"a": 6.421, "c": 12.569}, "sites": [["Ag", "2a", 0, 0, 0], ["Hg", "4d", 0, 0.5, 0.25], ["Ga", "2b", 0, 0, 0.5], ["Te", "8i", 0.2406, 0.2406, 0.383]], "relaxed_in": "r²SCAN+rVV10", "before_relaxation": {"source": "a calculated one, made by putting other elements into a structure from the Materials Project or the Crystallography Open Database and relaxing it with the learned potential PET-OMat", "space_group": "I-42m", "cell": {"a": 6.505, "c": 12.98}, "sites": [["Ag", "2a", 0, 0, 0], ["Hg", "4d", 0, 0.5, 0.25], ["Ga", "2b", 0, 0, 0.5], ["Te", "8i", 0.2414, 0.2414, 0.383]]}}, "notes_on_the_results": {"notes": ["The values with spin–orbit coupling rest on a further run, with no atom moved. All the others leave it out. The states at the Fermi level that it has with the coupling are averaged over about 0.1 eV, and the mesh of k-points doesn't resolve so few.", "With a gap as narrow as this crystal's, r²SCAN+rVV10 can put the wrong valley lowest, as it does in Ge.", "Through its 4 Te, Ag shares corners with 8 Hg and 4 Ga. Through its 4 Te, Hg shares corners with 4 Ag, 4 Hg (Hg–Te–Hg 107°) and 4 Ga. Through its 4 Te, Ga shares corners with 4 Ag and 8 Hg.", "The formation energy is relative to fcc Ag, solid Hg, α-Ga and trigonal Te.", "No moments survive from a start with parallel spins.", "The band gap is direct, at Γ.", "With spin–orbit coupling any gap is at most 0.02 eV."]}, "run_times": {"relaxation_and_ground_state": ["The learned potential PET-MAD, first guess at the structure, which DFT may not use (8 atoms): 11 s on 4 vCPUs (Intel Xeon).", "r²SCAN+rVV10 single point, 6 runs (8 atoms): from 11 s (75 k-points, light settings) to 25 s (147 k-points) on 4 vCPUs, summing to 1.9 min.", "r²SCAN+rVV10 relaxation (8 atoms, 75 k-points, 5 steps): 13 s on 4 vCPUs (AMD EPYC 9R45).", "r²SCAN+rVV10 single point with band energies, 3 runs (8 atoms, 5×5×5 k-mesh): from 7 s (bands at 3 k-points) to 53 s (bands at 61 k-points) on 4 vCPUs, summing to 74 s.", "r²SCAN+rVV10+SOC single point with band energies (8 atoms, 75 k-points, bands at 7 k-points): 40 s on 4 vCPUs (Intel Xeon Platinum 8488C).", "r²SCAN+rVV10+SOC single point with density of states (8 atoms, 75 k-points, 600-point k-mesh for the density of states): 52 s on 16 vCPUs (AMD EPYC).", "Together these used 31 vCPU-minutes."]}}